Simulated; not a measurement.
{"formula": "Sc5Au4Ga", "space_group": "P4/mmm", "property": "electric field gradients and quadrupole couplings", "method": {"name": "r²SCAN", "program": "dft", "known_error": "In our tests on 74 crystals, 83 quadrupole couplings of various elements lay typically 10% from the measured ones, and within 25% four times in five, though small ones can be far off."}, "notes": ["Spin–orbit coupling is left out, which can move the gradients at and beside Au. In our tests it moved some heavy elements' by next to nothing, and Bi's in Bi₂Se₃ by over half."], "caution": "Some of these results are doubtful; see the notes after them.", "values": {"sites": null}, "structure": {"cell": {"a": 3.371, "c": 16.947}, "sites": [["Sc", "1a", 0, 0, 0], ["Sc", "2g", 0, 0, 0.2011], ["Sc", "2g", 0, 0, 0.4015], ["Au", "2h", 0.5, 0.5, 0.0991], ["Au", "2h", 0.5, 0.5, 0.3044], ["Ga", "1d", 0.5, 0.5, 0.5]], "relaxed_in": "r²SCAN", "starting_structure": "a calculated one from the Alexandria database"}, "ground_state": {"method": "r²SCAN", "program": "dft", "energy_above_hull_meV_per_atom": 9, "magnetic_order": "none"}, "notes_on_the_results": {"notes": ["The gradients are for atoms at rest. Vzz is the tensor's principal value of largest size, in 10²¹ V/m², and η its asymmetry. C_Q is the size of eQVzz/h, for ¹⁹⁷Au, which has spin 3/2 and Q = +547 mb (Stone, IAEA, INDC(NDS)-0833, 2021). A site's number counts its element's sites in the structure's order. None is given as a value, since a gradient at Au didn't settle.", "The gradient at Au1 didn't settle, since its Vzz of about −0.40 changes by 0.49 on a coarser mesh of k-points.", "The gradient at Au2 didn't settle, since its Vzz of about −0.20 changes by 0.54 on a coarser mesh of k-points.", "Vzz at other sites: Sc1 +0.14, Sc2 −0.44, Sc3 +0.23, Ga −1.21.", "At another element's site that isn't called unsure, a coarser mesh of k-points may change the gradient by up to a quarter, or by 0.04 × 10²¹ V/m² where it is small."]}, "run_times": {"this_property": ["r²SCAN single point with electric field gradients (10 atoms, 2,028 k-points, 800 eV cutoff): 54 s on 16 vCPUs (AMD EPYC).", "r²SCAN single point with electric field gradients (10 atoms, 968 k-points, 800 eV cutoff): 2.0 min on 4 vCPUs (AMD EPYC).", "Together these used 22 vCPU-minutes."]}}